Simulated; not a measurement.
{"formula": "Cr9Ru4", "space_group": "R-3m", "property": "orbital make-up of the electronic states", "method": {"name": "r²SCAN, with Löwdin's projections of the states", "program": "our DFT code", "known_error": "In our tests on 61 crystals, our DFT code and VASP agreed within 0.05 eV on a centre and 1 point on a share nine times in ten, but another choice of orbitals often changes a share by 10 to 60% of itself, and typically moves a centre by 0.1 eV, or by 0.3 for an early metal's d and 0.7 for a metal's p."}, "notes": ["Our DFT code projects the states on free atoms' orbitals, made orthogonal by Löwdin's method, and our own script averages over energy, so counts and shares are approximate.", "A shell's centre is the mean energy of the middle 80% of its filled states, over all its element's atoms, and its marks are the means around their 10% and 90% points. Its count includes its share of the bonds, so a formally empty shell has one too.", "Energies are from the Fermi level, and states are counted down to −12 eV, or −17 for Cr 3d. A shell may have gaps between its marks, so its centre is a mean and needn't be a level. Weight in a distant band can pull a mark far out, and the centre too.", "Densities of states are of both spins, and are converged to about 5%, except beside narrow peaks and in dips. Those at the Fermi level are averaged over about 0.1 eV, so beside a steep edge they take in its tail.", "The rest of the states lies in shells that aren't named, such as most elements' outer s, or in no orbital, as between the atoms. Most metals' empty p shells aren't projected on, so their neighbours' counts and shares take in part of that weight.", "The remaining notes are on the crystal's structure and ground state.", "r²SCAN puts the magnetic metals Cr, Fe and Co too low in energy beside many of their compounds, so one that has been made can seem unstable, most of all where that element is among its competing phases.", "r²SCAN can give a metal moments that are too large, or that the real one lacks, and can choose the wrong order.", "r²SCAN's large moments on Cr made several metals' volumes over 5% too large in our tests."], "structure": {"cell": {"a": 4.643, "c": 26.125}, "sites": [["Cr", "3a", 0, 0, 0], ["Cr", "6c", 0, 0, 0.1678], ["Cr", "18h", 0.1655, 0.8345, 0.7426], ["Ru", "6c", 0, 0, 0.3472], ["Ru", "6c", 0, 0, 0.4542]], "relaxed_in": "r²SCAN", "starting_structure": "a calculated one from the Open Quantum Materials Database"}, "values": {"filled_shells": {"Cr 3d": {"electrons_per_atom": 5.1, "centre_eV": -2.19, "lower_mark_eV": -4.3, "upper_mark_eV": -0.5}, "Ru 4d": {"electrons_per_atom": 7.2, "centre_eV": -2.92, "lower_mark_eV": -4.8, "upper_mark_eV": -0.6}}, "states_at_the_fermi_level_per_eV_per_atom": 0.76, "mean_states_per_eV_per_atom_in_ranges_from_the_fermi_level": {"−1.5 to 0 eV": 1.2, "−0.3 to 0 eV": 0.95, "0 to 0.3 eV": 0.75, "0 to 1.5 eV": 1.04}, "shares_at_the_fermi_level_percent": {"Cr 3d": 66, "Ru 4d": 28, "the rest": 6}, "states_at_the_fermi_level_per_eV_per_atom_of_its_element": {"Cr 3d": 0.73, "Ru 4d": 0.69}}, "ground_state": {"method": "r²SCAN", "program": "our DFT code", "energy_above_hull_meV_per_atom": 223, "magnetic_order": "antiferromagnetic"}, "notes_on_the_results": {"notes": ["Within 1.5 eV of the Fermi level the density of states, per eV and atom and averaged over about 0.1 eV, is highest (1.93) at +1.40 eV. Within 1.5 eV of the Fermi level it is lowest (0.66) at +0.60 eV."]}, "run_times": {"this_property": ["Our DFT code, r²SCAN single point with density of states (26 atoms, 9×9×9 k-mesh, 16×16×16 k-mesh for the density of states, spin-polarised): 19 min on 16 vCPUs (Intel Xeon)."]}}